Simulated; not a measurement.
{"material": "amorphous SiO₂/largely crystalline HfO₂ with an oxide layer of 50% Li and 50% Sr", "family": "dipole layers between amorphous silica and largely crystalline hafnia", "design": {"dopant": "Sr", "codopant": "Li", "share": 50}, "added_cations_1e14_per_cm2": {"Li": 3.63, "Sr": 3.63}, "method": "Learned potentials made this structure. NEP89 quenched the two films, and PET-MAD relaxed them, and then, with every mass set to 25 u, melted the middle of the stack at 5000 K, held it at 3200 K for 4.5 ps, cooled it to 1400 K in 9 ps and then to 100 K, and relaxed it. r²SCAN at 500 eV (PAW, Γ point, dipole correction) then relaxed it for up to 12 steps, towards 0.12 eV/Å. Atoms tagged 0 stayed where the potentials put them, and those tagged 2 moved as one body. The undoped stacks' and crystalline oxides' values were calculated beforehand in the DFT code, with the same PAW files. A threshold shift is the vacuum step of a blank, which is the same stack with a layer of HfO₂, less this stack's.", "check_against_measurements": "This method missed its check: for six elements, differences between mean shifts were 0.32 V off, where 0.25 was allowed and predicting no change gives 0.44. That supports a large change's direction, and not its size. The other quantities are unchecked. No measured shift was compared for Li. Measured with Sr alone, in other stacks: the most negative of five caps of unknown dose (Kirsch et al., Applied Physics Letters, 2008), whose shifts were 0.25 to 0.6 V in size (Sivasubramani et al., VLSI Symposium 2007).", "limits": "There is no silicon channel, gate metal or fixed charge, and the layer was put at the interface by hand. The potentials have no explicit long-range electrostatics. PET-MAD's energies favour large dipoles more than r²SCAN's do, so it probably exaggerates differences between layers. The slab's free faces can set its gap. The melt's height is fixed by an assumed volume for each oxide, which the added thickness mostly repeats.", "note": "This is one small glass. Its step scatters from glass to glass by 0.6 to 1.2 V, depending on the layer, so only the mean of many is a prediction. A state's shares are as the DFT code divides it among the atoms, and another division would give other shares.", "zero_of_the_shifts": "The blank only adds HfO₂ to HfO₂, which should shift nothing, yet its vacuum step lies 0.26 ± 0.05 V from that of the stack with no layer, for an unknown cause. So the zero of these shifts is unsure by about that much, and those from the blank were mostly more negative than the measured ones.", "threshold_shift_of_all_cells_V": {"mean": -0.884, "standard_error": 0.082, "cells": 128, "mean_from_the_stack_with_no_layer": -0.619}, "r2SCAN": {"vacuum_step_hafnia_less_silica_eV": 0.9, "slab_gap_eV": 3.308, "highest_filled_state_shares": {"O": 0.95, "Si": 0.0, "Hf": 0.05, "Li": 0.0, "Sr": 0.0}, "lowest_empty_state_shares": {"O": 0.7, "Si": 0.21, "Hf": 0.01, "Li": 0.03, "Sr": 0.05}, "threshold_shift_V": -2.19, "largest_force_left_eV_per_angstrom": 1.028, "dopants": {"Li": {"effective_coordination_number": 3.38, "oxygen_bond_angstrom": 1.952, "share_of_its_oxygens_on_Si": 0.71, "share_of_its_oxygens_on_Hf": 0.29}, "Sr": {"effective_coordination_number": 5.31, "oxygen_bond_angstrom": 2.548, "share_of_its_oxygens_on_Si": 0.64, "share_of_its_oxygens_on_Hf": 0.45}}, "Si_O_Si_bridges": 44, "oxygens_on_one_Si": 8, "O_O_bonds": 0}, "structure_from_the_learned_potentials": {"cell_angstrom": [10.5, 10.5, 28.0], "elements": "O Si O Si O O O Si Si Si Si O O O O O O O Si O O O O O O O O Si Si O O O Si Si Si Si O O O O O Si O Si Si O O Si O O O Si Si Si O O Si O O O O O O O O O O Si Si O O Si O O O Hf Hf O O O O Hf Hf O O Hf O O O Hf Hf O Hf O O O O O O Hf Hf Hf O Hf Hf O O O O O O O O O Hf Hf Hf O O O O Hf Hf O O O Hf O O Hf O Hf Hf O Hf O O O O Hf O O O O Li Li Sr O Li O Sr O Li O O O Sr Sr", "tags": "00011100100010000111001100100010110000110000111000011111110011111011111012211122112222122111112111222211121111111112222122222211112121212212222211111111111111", "positions_angstrom": [[5.39, 8.342, 5.702], [2.246, 3.444, 5.786], [2.34, 6.485, 7.77], [3.622, 9.019, 10.71], [9.007, 5.41, 10.441], [6.265, 9.551, 13.01], [1.194, 2.421, 5.068], [0.856, 8.887, 6.284], [7.759, 4.483, 9.962], [4.861, 2.137, 6.4], [2.404, 6.354, 6.141], [0.125, 1.775, 7.393], [9.642, 9.473, 10.409], [1.341, 10.381, 5.847], [5.27, 7.155, 8.017], [6.27, 3.005, 6.412], [5.158, 4.375, 8.261], [3.465, 2.967, 10.177], [1.792, 0.698, 13.37], [5.057, 7.741, 14.551], [3.773, 2.955, 5.493], [7.704, 4.504, 8.296], [8.83, 10.291, 12.836], [6.147, 7.043, 12.314], [3.962, 6.274, 5.772], [1.108, 8.76, 7.882], [2.441, 8.087, 10.048], [6.443, 4.4, 7.265], [5.823, 9.786, 6.316], [7.312, 9.922, 5.727], [7.524, 0.413, 10.135], [1.628, 7.661, 5.546], [5.518, 5.502, 12.007], [7.125, 1.811, 10.805], [0.986, 2.712, 8.373], [5.941, 8.342, 8.873], [6.418, 5.698, 6.273], [5.719, 9.681, 7.944], [5.068, 8.585, 10.168], [3.379, 0.102, 10.44], [4.353, 1.982, 7.951], [0.433, 1.247, 5.89], [5.031, 0.62, 5.842], [8.786, 10.09, 6.279], [9.986, 9.408, 12.079], [5.969, 4.594, 13.259], [3.84, 8.586, 12.282], [1.553, 7.498, 8.783], [9.752, 8.802, 6.016], [9.444, 0.815, 5.428], [1.853, 4.984, 5.451], [2.639, 1.552, 10.597], [0.114, 5.166, 10.086], [5.296, 8.246, 13.062], [0.75, 1.463, 14.267], [2.266, 1.773, 12.13], [7.341, 0.21, 13.337], [5.849, 2.366, 10.019], [0.121, 3.906, 9.02], [8.699, 10.322, 7.895], [7.536, 8.365, 9.297], [6.413, 5.071, 10.647], [3.94, 5.602, 11.849], [0.313, 6.652, 9.359], [1.441, 1.663, 9.526], [2.088, 3.343, 7.385], [1.07, 5.071, 11.328], [8.409, 9.799, 9.398], [4.707, 3.029, 9.113], [8.182, 3.011, 10.552], [6.884, 1.527, 12.395], [5.295, 6.881, 6.416], [6.063, 0.628, 19.233], [7.766, 0.602, 22.928], [7.438, 9.352, 21.114], [4.671, 5.802, 18.695], [1.978, 7.686, 17.246], [0.782, 7.628, 19.196], [10.206, 0.607, 22.877], [4.909, 9.358, 20.918], [3.275, 9.523, 17.105], [2.107, 4.084, 17.682], [1.075, 4.102, 21.403], [2.515, 4.101, 22.93], [4.956, 7.606, 22.876], [8.911, 5.852, 22.503], [8.765, 7.626, 19.194], [7.766, 4.102, 22.932], [2.188, 2.352, 21.115], [9.905, 2.35, 18.81], [7.377, 4.142, 17.46], [3.515, 0.618, 19.029], [7.318, 0.545, 17.618], [5.995, 2.303, 17.208], [2.516, 0.601, 22.929], [8.556, 6.059, 17.178], [2.309, 7.507, 15.333], [0.781, 9.419, 17.26], [7.438, 2.353, 21.116], [3.66, 5.851, 22.504], [3.661, 9.35, 22.503], [6.325, 4.103, 21.404], [6.088, 5.979, 17.195], [9.972, 5.91, 18.764], [7.346, 7.656, 17.793], [2.188, 9.352, 21.115], [3.516, 4.077, 19.131], [8.848, 4.149, 18.894], [8.503, 9.316, 17.26], [0.82, 4.093, 19.285], [3.068, 0.149, 14.138], [6.051, 4.11, 19.157], [3.252, 2.371, 17.187], [8.776, 0.568, 19.076], [4.68, 2.354, 18.765], [1.074, 0.602, 21.404], [8.912, 2.352, 22.505], [10.206, 4.107, 22.874], [10.16, 2.359, 20.919], [5.998, 7.582, 19.298], [7.766, 7.602, 22.929], [1.076, 7.602, 21.401], [8.911, 9.352, 22.504], [2.515, 7.6, 22.927], [10.16, 9.361, 20.918], [10.159, 5.861, 20.918], [4.593, 9.333, 18.736], [6.031, 9.323, 17.341], [3.532, 7.544, 18.661], [9.943, 9.346, 18.795], [2.188, 5.851, 21.115], [2.076, 0.646, 17.574], [6.325, 7.602, 21.403], [0.83, 0.635, 19.224], [6.325, 0.601, 21.403], [0.882, 5.8, 17.305], [7.438, 5.851, 21.117], [10.207, 7.607, 22.874], [3.455, 5.479, 17.022], [3.661, 2.351, 22.505], [4.91, 2.358, 20.921], [4.956, 4.106, 22.876], [4.956, 0.604, 22.875], [4.909, 5.861, 20.92], [3.501, 9.173, 15.164], [2.748, 4.329, 11.408], [7.204, 6.14, 14.608], [9.932, 7.842, 12.385], [9.036, 7.316, 10.757], [7.331, 0.796, 14.834], [1.795, 7.079, 12.877], [7.517, 3.992, 15.487], [3.965, 6.561, 15.524], [0.724, 2.407, 17.249], [0.974, 9.984, 12.441], [8.501, 2.244, 17.293], [9.388, 2.354, 15.09], [5.581, 2.622, 14.705]]}, "structure_after_r2SCAN": {"cell_angstrom": [10.5, 10.5, 28.0], "elements": "O Si O Si O O O Si Si Si Si O O O O O O O Si O O O O O O O O Si Si O O O Si Si Si Si O O O O O Si O Si Si O O Si O O O Si Si Si O O Si O O O O O O O O O O Si Si O O Si O O O Hf Hf O O O O Hf Hf O O Hf O O O Hf Hf O Hf O O O O O O Hf Hf Hf O Hf Hf O O O O O O O O O Hf Hf Hf O O O O Hf Hf O O O Hf O O Hf O Hf Hf O Hf O O O O Hf O O O O Li Li Sr O Li O Sr O Li O O O Sr Sr", "tags": "00011100100010000111001100100010110000110000111000011111110011111011111012211122112222122111112111222211121111111112222122222211112121212212222211111111111111", "positions_angstrom": [[5.39, 8.342, 5.702], [2.246, 3.444, 5.786], [2.34, 6.485, 7.77], [3.596, 9.072, 10.684], [8.974, 5.425, 10.416], [6.38, 9.457, 12.582], [1.194, 2.421, 5.068], [0.856, 8.887, 6.284], [7.746, 4.473, 9.944], [4.861, 2.137, 6.4], [2.404, 6.354, 6.141], [0.125, 1.775, 7.393], [9.656, 9.534, 10.376], [1.341, 10.381, 5.847], [5.27, 7.155, 8.017], [6.27, 3.005, 6.412], [5.158, 4.375, 8.261], [3.428, 2.98, 10.164], [1.929, 0.632, 13.309], [5.227, 7.801, 14.367], [3.773, 2.955, 5.493], [7.704, 4.504, 8.296], [8.887, 10.432, 12.796], [6.026, 6.976, 12.046], [3.962, 6.274, 5.772], [1.108, 8.76, 7.882], [2.406, 8.17, 10.011], [6.443, 4.4, 7.265], [5.823, 9.786, 6.316], [7.312, 9.922, 5.727], [7.507, 0.437, 10.083], [1.628, 7.661, 5.546], [5.254, 5.522, 11.711], [7.099, 1.82, 10.763], [0.986, 2.712, 8.373], [5.941, 8.342, 8.873], [6.418, 5.698, 6.273], [5.719, 9.681, 7.944], [5.032, 8.665, 10.113], [3.355, 0.164, 10.476], [4.353, 1.982, 7.951], [0.433, 1.247, 5.89], [5.031, 0.62, 5.842], [8.786, 10.09, 6.279], [9.996, 9.462, 12.05], [5.312, 4.598, 13.019], [3.82, 8.572, 12.217], [1.553, 7.498, 8.783], [9.752, 8.802, 6.016], [9.444, 0.815, 5.428], [1.853, 4.984, 5.451], [2.586, 1.59, 10.609], [0.078, 5.137, 10.106], [5.335, 8.228, 12.855], [1.018, 1.07, 14.572], [2.084, 1.862, 12.109], [7.292, 0.141, 13.189], [5.811, 2.366, 10.009], [0.121, 3.906, 9.02], [8.699, 10.322, 7.895], [7.534, 8.374, 9.303], [6.381, 4.999, 10.577], [3.783, 5.775, 11.161], [0.352, 6.636, 9.423], [1.416, 1.656, 9.513], [2.088, 3.343, 7.385], [0.946, 4.944, 11.396], [8.401, 9.814, 9.392], [4.682, 3.041, 9.111], [8.181, 3.004, 10.529], [6.858, 1.527, 12.336], [5.295, 6.881, 6.416], [5.73, 0.621, 18.609], [7.454, 0.591, 22.297], [7.126, 9.341, 20.483], [4.393, 5.783, 18.118], [1.76, 7.656, 16.683], [0.493, 7.599, 18.573], [9.894, 0.596, 22.246], [4.597, 9.347, 20.287], [2.972, 9.536, 16.527], [1.806, 4.098, 17.097], [0.763, 4.091, 20.772], [2.203, 4.09, 22.299], [4.644, 7.595, 22.245], [8.599, 5.841, 21.872], [8.462, 7.592, 18.532], [7.454, 4.091, 22.301], [1.876, 2.341, 20.484], [9.605, 2.327, 18.22], [7.097, 4.054, 16.859], [3.179, 0.663, 18.365], [7.037, 0.493, 16.99], [5.711, 2.316, 16.626], [2.204, 0.59, 22.298], [8.244, 6.02, 16.525], [2.349, 7.527, 14.807], [0.49, 9.353, 16.613], [7.126, 2.342, 20.485], [3.348, 5.84, 21.873], [3.349, 9.339, 21.872], [6.013, 4.092, 20.773], [5.764, 5.907, 16.54], [9.666, 5.897, 18.127], [7.024, 7.633, 17.149], [1.876, 9.341, 20.484], [3.208, 4.06, 18.541], [8.538, 4.14, 18.285], [8.21, 9.265, 16.622], [0.508, 4.119, 18.667], [3.436, 0.272, 13.724], [5.756, 4.106, 18.545], [2.961, 2.419, 16.51], [8.478, 0.515, 18.454], [4.356, 2.345, 18.158], [0.762, 0.591, 20.773], [8.6, 2.341, 21.874], [9.894, 4.096, 22.242], [9.848, 2.348, 20.288], [5.713, 7.535, 18.664], [7.454, 7.591, 22.298], [0.764, 7.591, 20.77], [8.599, 9.341, 21.873], [2.203, 7.589, 22.296], [9.848, 9.35, 20.286], [9.847, 5.85, 20.287], [4.282, 9.387, 18.148], [5.715, 9.32, 16.759], [3.256, 7.562, 18.098], [9.654, 9.309, 18.149], [1.876, 5.839, 20.484], [1.732, 0.655, 16.846], [6.013, 7.591, 20.772], [0.516, 0.63, 18.538], [6.013, 0.59, 20.772], [0.57, 5.811, 16.641], [7.126, 5.84, 20.486], [9.895, 7.596, 22.243], [3.128, 5.531, 16.492], [3.349, 2.34, 21.874], [4.598, 2.347, 20.29], [4.644, 4.095, 22.245], [4.644, 0.592, 22.244], [4.597, 5.85, 20.288], [3.595, 9.15, 14.812], [2.691, 4.35, 11.333], [7.166, 5.966, 14.177], [9.862, 7.901, 12.319], [9.036, 7.361, 10.693], [7.103, 0.591, 14.698], [1.732, 7.064, 12.621], [7.389, 3.824, 14.875], [4.062, 6.521, 15.205], [0.394, 2.496, 16.653], [1.015, 9.995, 12.375], [8.226, 2.209, 16.722], [9.302, 2.179, 14.649], [5.139, 2.445, 14.298]]}, "run_times": ["melt and quench of 2 cells with the learned potential PET-MAD, 64 runs (158 atoms): 2,682 to 5,552 s each on 4 vCPUs (AMD EPYC, Intel Xeon).", "r²SCAN relaxation, 128 runs (158 atoms): 75 to 1,528 s each on 16 vCPUs (AMD EPYC, Intel Xeon).", "HSE06 single point, 4 runs (158 atoms): 374 to 922 s each on 16 vCPUs (AMD EPYC, Intel Xeon)."]}